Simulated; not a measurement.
{"formula": "C17H15BrO", "space_group": "C2", "property": "spin–orbit splittings at the band edges", "method": {"name": "r²SCAN with spin–orbit coupling", "program": "dft", "known_error": "In our tests on 11 semiconductors with no atom heavier than tellurium, r²SCAN's split-off energies were typically 5% under the measured ones (in Carrier and Wei, arXiv:cond-mat/0403409), while its gaps are usually too narrow, and its spin splittings have had only one test against measurement (Sakano et al., arXiv:1205.3005)."}, "notes": ["The bands, and so the gap, were made self-consistent with spin–orbit coupling, with no atom moved.", "Coordinates of k are in the reciprocal axes of the conventional cell.", "The remaining notes are on the crystal's structure and ground state.", "In a crystal of molecules, the gap in r²SCAN+rVV10 was typically 35 to 45% narrower than by G₀W₀ in our tests."], "values": {"r²SCAN_gap_without_the_coupling_eV": 3.85, "r²SCAN_gap_with_the_coupling_eV": 3.85, "valence_top_at": "near k = (0.17, 0, −0.17)", "conduction_bottom_at": "near k = (0.04, 0.54, −0.04)", "valence_spin_splitting_meV": 4, "valence_spin_splitting_coefficient_α_eV_Å": 0.05, "conduction_spin_splitting_meV": 1}, "structure": {"cell": {"a": 18.609, "b": 5.952, "c": 11.969, "beta": 94.5}, "sites": [["C", "4c", 0.0073, 0, 0.1642], ["C", "4c", 0.0546, 0.7824, 0.1721], ["C", "4c", 0.0536, 0.7886, 0.3852], ["C", "4c", 0.0609, 0.1044, 0.2505], ["C", "4c", 0.0931, 0.8766, 0.2858], ["C", "4c", 0.0958, 0.5528, 0.014], ["C", "4c", 0.1, 0.753, 0.0751], ["C", "4c", 0.1351, 0.5224, 0.921], ["C", "4c", 0.146, 0.9216, 0.0415], ["C", "4c", 0.1728, 0.8601, 0.3128], ["C", "4c", 0.1804, 0.6921, 0.8882], ["C", "4c", 0.18, 0.3294, 0.6305], ["C", "4c", 0.1861, 0.8912, 0.9494], ["C", "4c", 0.2094, 0.0319, 0.3733], ["C", "4c", 0.2111, 0.6696, 0.2843], ["C", "4c", 0.2168, 0.518, 0.5979], ["C", "4c", 0.2152, 0.1534, 0.6876], ["H", "4c", 0.0003, 0.0864, 0.0838], ["H", "4c", -0.0049, 0.8015, 0.369], ["H", "4c", 0.0244, 0.6295, 0.1851], ["H", "4c", 0.0457, 0.9751, 0.8045], ["H", "4c", 0.0674, 0.6124, 0.3991], ["H", "4c", 0.0612, 0.4199, 0.0407], ["H", "4c", 0.0698, 0.8851, 0.4605], ["H", "4c", 0.1308, 0.3658, 0.8746], ["H", "4c", 0.1515, 0.0785, 0.0878], ["H", "4c", 0.1802, 0.1792, 0.3975], ["H", "4c", 0.1831, 0.5323, 0.2403], ["H", "4c", 0.1889, 0.6526, 0.5514], ["H", "4c", 0.1854, 0.0062, 0.7105], ["H", "4c", 0.2119, 0.6666, 0.8168], ["H", "4c", 0.2221, 0.0234, 0.9261], ["O", "4c", 0.0776, 0.2956, 0.273], ["Br", "4c", 0.0783, 0.3125, 0.5996]], "relaxed_in": "r²SCAN+rVV10", "starting_structure": "a measured one from the Crystallography Open Database"}, "ground_state": {"method": "r²SCAN+rVV10", "program": "dft", "energy_above_hull_meV_per_atom": 193, "magnetic_order": "none"}, "notes_on_the_results": {"notes": ["Without the coupling, neither edge is a threefold level that lies clear of the other bands, so no split-off energy is given.", "Spins at the valence edge: the band's two branches lie 3.7 meV apart. The edge lies 0.101 Å⁻¹ from Γ, where time reversal makes them meet, and under 1 meV higher than the band there. Near Γ they part by 2αk, with a linear coefficient α of 0.05 eV Å along [3 0 1] and next to nothing across it. The spins keep mostly to one axis, roughly along [1 0 0]. Their component along it makes up 99% of their squared length, with each direction of k weighted by its splitting squared. Rashba's pattern makes up 4% of the spins' squared length, with the same weights.", "Spins at the conduction edge: the band's two branches lie within 1 meV of each other. The edge lies 0.164 Å⁻¹ from the zone-boundary point k = (0.5, 0.5, 0), where time reversal makes them meet, and 1.2 meV lower than the band there. That is more than the splitting, so the edge has been moved by something else, and no linear coefficient describes it.", "The remaining notes are on the crystal's structure and ground state.", "Its volume ends 5% smaller than in the measured structure from which it began. The calculation leaves out thermal and zero-point expansion."]}, "run_times": {"this_property": ["r²SCAN single point, 2 runs (68 atoms): 16 s (16 k-points) and 46 s (80 k-points) on 16 vCPUs (Intel Xeon).", "r²SCAN single point with band energies, 2 runs (68 atoms, 16 k-points): 32 s (bands at 61 k-points) and 54 s (bands at 52 k-points) on 16 vCPUs.", "r²SCAN+SOC single point with band energies (68 atoms, 16 k-points, with a search for the band edges over many further k-points): 4.2 min on 16 vCPUs (Intel Xeon).", "Together these used 1.8 vCPU-hours."]}}